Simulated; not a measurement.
{"material": "amorphous Nb₀.₈Ti₀.₂O₂.₄ on 4H-SiC", "family": "amorphous insulators on GaN and silicon carbide", "design": {"channel": "4H-SiC", "host": "Nb", "guest": "Ti", "share": 0.2, "nitrogen": 0}, "what": "one cell of amorphous Nb₀.₈Ti₀.₂O₂.₄", "formula": "Nb24Ti6O72", "method": "Quenched from the melt with the learned potential PET-MAD, which also gave the vibrations, and relaxed with its cell in r²SCAN (our DFT code). The gap with vibrations is from one snapshot, so its difference from the gap at rest is noisy. A gap is at Γ. It passes over one filled level for every 20 anions, and up to as many empty ones that are spread over fewer than ten atoms. The number of empty levels that are passed over is 0 in r²SCAN, 0 in HSE06, and in dielectric-dependent PBE0 0 at rest and 1 in the snapshot. So those four gaps may not all end on the same level. With no empty level passed over in each, and the same filled ones, the gaps would be 3.47, 4.54, 5.10 and 4.61 eV. Our DFT code is version 0.2.0, and VASP is version 6.6.1, in our patched build r10. PET-MAD gives forces in two ways, as the gradient of its energy and by a quicker direct prediction, which needn't agree with it. This cell was quenched with the gradient, and the glasses in the method's own check against measurements with the direct forces. The optical permittivity is from r²SCAN in VASP.", "check_against_measurements": {"summary": "Barriers for holes were compared with 18 photoemission values from three groups, mostly of simple oxides on GaN. A change of insulator within one group's values was 0.63 eV off, against 1.03 eV for predicting no change, but among the metal oxides alone it was hardly better than predicting no change. Barriers for electrons failed the same check (1.6 eV off, no better than no change), and oxynitrides, the interface's own dipole and the other properties are unchecked.", "properties": {"barrier for holes": {"bar": "missed, with an error in a change of 0.63 eV, where 0.5 was allowed and predicting no change gives 1.03", "least_change_taken_as_resolved": "0.65 eV"}}, "failed": {"barrier for electrons": "an error in a change of 1.63 eV, against a bar of 0.50 and 1.60 for predicting no change"}}, "known_limit": "Against 12 measured cases on GaN and SiC, ten of this method's conduction edges were within about 0.8 eV, as often high as low. MgO's was about 3 eV too low, and that of an oxide of Al and Ti 1.5 eV too high. So a change in the barrier for electrons between insulators was no better than predicting none.", "caveats": ["By our own rule, a cell is partly crystallised if its cations' strongest Bragg peak is over half a perfect crystal's. Glassy ones have 0.15 to 0.4 of it, and some lie between.", "The hybrid's gaps of these glasses can miss those of real films by about 2 eV either way. Silica's is 9.9 eV against a measured 8.9 (Afanas'ev and Stesmans, 2000), and MgO's barriers on GaN are 2.3 eV for holes and 0.1 for electrons, against a measured 1.2 and 2.8 (Supardan and colleagues, 2019)."], "quench_ps": 14.4, "partly_crystallised": false, "density_g_cm3": 3.839, "optical_permittivity_zz": 4.395, "gap_ev": {"r2scan": 3.47, "hse06": 4.539, "dielectric_dependent_pbe0": 5.098, "dielectric_dependent_pbe0_with_vibrations": 4.719}, "cations": {"Nb": {"anions_around": 5.542, "median_bond_angstrom": 1.957}, "Ti": {"anions_around": 5.167, "median_bond_angstrom": 1.926}}, "largest_force_left_ev_angstrom": 0.032, "structure_from_learned_potential": {"lattice_angstrom": [[11.864, 0.0, 0.0], [0.0, 11.864, 0.0], [0.0, 0.0, 11.864]], "sites_fractional": [["O", 0.6305, 0.5327, 0.4888], ["Nb", 0.4485, 0.9185, 0.2636], ["Nb", 0.1562, 0.1931, 0.6129], ["Nb", 0.0827, 0.7758, 0.3337], ["O", 0.4784, 0.0045, 0.6005], ["O", 0.7427, 0.1602, 0.0452], ["O", 0.0132, 0.1866, 0.3145], ["Nb", 0.6293, 0.3274, 0.7492], ["Nb", 0.1004, 0.3254, 0.8943], ["O", 0.6239, 0.914, 0.252], ["O", 0.0955, 0.8382, 0.4967], ["O", 0.0151, 0.6407, 0.393], ["Nb", 0.3098, 0.1292, 0.3569], ["Ti", 0.7291, 0.4065, 0.4921], ["O", 0.7965, 0.0148, 0.627], ["O", 0.7415, 0.2596, 0.8679], ["O", 0.1738, 0.0118, 0.6781], ["O", 0.4874, 0.0058, 0.1222], ["Nb", 0.4925, 0.5718, 0.4234], ["O", 0.367, 0.5474, 0.2984], ["Ti", 0.6375, 0.0151, 0.6418], ["Nb", 0.6924, 0.1004, 0.888], ["O", 0.4227, 0.6725, 0.5251], ["O", 0.316, 0.8758, 0.6097], ["O", 0.4676, 0.741, 0.7143], ["O", 0.4966, 0.3257, 0.6677], ["O", 0.331, 0.482, 0.6517], ["O", 0.2096, 0.3158, 0.5345], ["O", 0.6268, 0.3323, 0.3989], ["Nb", 0.087, 0.2873, 0.2056], ["O", 0.0436, 0.5879, 0.0231], ["O", 0.3015, 0.9835, 0.2816], ["Ti", 0.3691, 0.3425, 0.5697], ["O", 0.0972, 0.2685, 0.7399], ["O", 0.0093, 0.845, 0.7257], ["O", 0.8664, 0.0359, 0.385], ["O", 0.9202, 0.7955, 0.9765], ["Nb", 0.8229, 0.2973, 0.0221], ["O", 0.3133, 0.1838, 0.6666], ["O", 0.1821, 0.1793, 0.918], ["O", 0.2228, 0.0944, 0.476], ["O", 0.2941, 0.6021, 0.0825], ["Nb", 0.968, 0.0465, 0.256], ["O", 0.4701, 0.8619, 0.4127], ["O", 0.8443, 0.9934, 0.1659], ["O", 0.2158, 0.7376, 0.2942], ["Nb", 0.6491, 0.5468, 0.976], ["O", 0.8357, 0.0254, 0.8644], ["O", 0.7764, 0.6294, 0.0233], ["Nb", 0.4599, 0.9872, 0.9632], ["O", 0.1725, 0.7485, 0.9196], ["O", 0.0691, 0.4186, 0.2846], ["Ti", 0.3398, 0.0288, 0.679], ["O", 0.0661, 0.941, 0.3025], ["O", 0.414, 0.7892, 0.178], ["O", 0.9241, 0.2876, 0.1403], ["O", 0.6008, 0.4341, 0.8643], ["O", 0.9887, 0.7607, 0.1962], ["O", 0.7229, 0.4009, 0.6532], ["Nb", 0.9074, 0.8818, 0.8479], ["O", 0.624, 0.9686, 0.7953], ["O", 0.6615, 0.1488, 0.2545], ["O", 0.6419, 0.1572, 0.7265], ["O", 0.0535, 0.9698, 0.9118], ["O", 0.2336, 0.2288, 0.2595], ["Nb", 0.686, 0.0184, 0.1569], ["Nb", 0.4218, 0.6295, 0.1826], ["Nb", 0.1448, 0.8536, 0.6389], ["O", 0.8086, 0.2582, 0.5105], ["O", 0.2034, 0.701, 0.6718], ["O", 0.8883, 0.5618, 0.2044], ["Nb", 0.2021, 0.6109, 0.9541], ["O", 0.0741, 0.0964, 0.1244], ["O", 0.4703, 0.0824, 0.3206], ["Nb", 0.3416, 0.6286, 0.6969], ["O", 0.0089, 0.1356, 0.5654], ["Nb", 0.6041, 0.7978, 0.7941], ["O", 0.4188, 0.2218, 0.4518], ["O", 0.6618, 0.9732, 0.0057], ["Nb", 0.5804, 0.1823, 0.3889], ["O", 0.5308, 0.1251, 0.9279], ["O", 0.3347, 0.6022, 0.8486], ["Nb", 0.9274, 0.667, 0.0839], ["O", 0.5504, 0.6423, 0.2926], ["O", 0.1297, 0.3318, 0.0602], ["O", 0.9456, 0.3323, 0.9175], ["O", 0.425, 0.4316, 0.4646], ["O", 0.3761, 0.001, 0.8173], ["O", 0.1566, 0.4658, 0.8688], ["Ti", 0.4645, 0.839, 0.5643], ["O", 0.617, 0.8498, 0.6245], ["O", 0.7295, 0.4162, 0.0482], ["O", 0.2988, 0.984, 0.0151], ["Nb", 0.8596, 0.1144, 0.5215], ["Ti", 0.9549, 0.5173, 0.3308], ["Nb", 0.155, 0.0471, 0.9935], ["O", 0.5082, 0.8394, 0.9196], ["O", 0.6527, 0.0977, 0.4946], ["O", 0.5298, 0.5667, 0.0732], ["O", 0.8508, 0.4634, 0.4263], ["O", 0.6267, 0.6535, 0.8563], ["O", 0.7741, 0.8117, 0.799]]}, "structure_after_r2scan": {"lattice_angstrom": [[11.119, 0.447, 0.031], [0.447, 11.82, -0.341], [0.031, -0.341, 12.102]], "sites_fractional": [["O", 0.6426, 0.5537, 0.509], ["Nb", 0.4887, 0.9069, 0.2756], ["Nb", 0.1476, 0.1946, 0.6241], ["Nb", 0.0956, 0.7713, 0.3266], ["O", 0.4747, 0.9891, 0.6161], ["O", 0.7354, 0.1649, 0.0477], ["O", 0.0206, 0.1865, 0.3064], ["Nb", 0.635, 0.3201, 0.7455], ["Nb", 0.1051, 0.3279, 0.9056], ["O", 0.6669, 0.9203, 0.2544], ["O", 0.0858, 0.8556, 0.4739], ["O", 0.0292, 0.6473, 0.3955], ["Nb", 0.3232, 0.1286, 0.363], ["Ti", 0.7331, 0.4154, 0.5015], ["O", 0.8156, 0.9982, 0.6122], ["O", 0.7522, 0.2515, 0.872], ["O", 0.1624, 0.0207, 0.6675], ["O", 0.5074, 0.0203, 0.1403], ["Nb", 0.4953, 0.5451, 0.4281], ["O", 0.3163, 0.4929, 0.1696], ["Ti", 0.6498, 0.0036, 0.6424], ["Nb", 0.7037, 0.0934, 0.8893], ["O", 0.4181, 0.6704, 0.5205], ["O", 0.315, 0.8563, 0.6343], ["O", 0.4884, 0.7326, 0.7072], ["O", 0.5029, 0.3254, 0.6538], ["O", 0.3488, 0.5028, 0.6587], ["O", 0.2032, 0.327, 0.5631], ["O", 0.5938, 0.3763, 0.4097], ["Nb", 0.0965, 0.2852, 0.2045], ["O", 0.0212, 0.5862, 0.0285], ["O", 0.3265, 0.9799, 0.2978], ["Ti", 0.3588, 0.3625, 0.5652], ["O", 0.0841, 0.2766, 0.7505], ["O", 0.0035, 0.8632, 0.7135], ["O", 0.893, 0.0243, 0.3801], ["O", 0.9015, 0.8024, 0.0095], ["Nb", 0.8126, 0.3023, 0.0279], ["O", 0.3086, 0.17, 0.687], ["O", 0.1798, 0.1728, 0.9112], ["O", 0.2201, 0.1138, 0.476], ["O", 0.2431, 0.684, 0.0541], ["Nb", 0.9934, 0.0432, 0.2421], ["O", 0.5026, 0.8455, 0.4202], ["O", 0.8619, 0.0052, 0.1569], ["O", 0.2433, 0.7078, 0.2831], ["Nb", 0.6271, 0.5527, 0.9716], ["O", 0.8533, 0.009, 0.8738], ["O", 0.7459, 0.6373, 0.0457], ["Nb", 0.4776, 0.9836, 0.979], ["O", 0.0584, 0.7144, 0.8616], ["O", 0.0787, 0.42, 0.2876], ["Ti", 0.3326, 0.018, 0.7054], ["O", 0.1029, 0.9291, 0.2756], ["O", 0.456, 0.7901, 0.1852], ["O", 0.9224, 0.2932, 0.1416], ["O", 0.5907, 0.4291, 0.8591], ["O", 0.9796, 0.7605, 0.2154], ["O", 0.742, 0.3814, 0.6536], ["Nb", 0.934, 0.8521, 0.8692], ["O", 0.6371, 0.961, 0.793], ["O", 0.6661, 0.1697, 0.2621], ["O", 0.6491, 0.1485, 0.7335], ["O", 0.0848, 0.9363, 0.9217], ["O", 0.2525, 0.222, 0.2555], ["Nb", 0.6875, 0.0342, 0.1576], ["Nb", 0.3612, 0.6274, 0.1673], ["Nb", 0.1304, 0.8595, 0.6197], ["O", 0.7665, 0.2485, 0.4609], ["O", 0.177, 0.6991, 0.6347], ["O", 0.8752, 0.5706, 0.2268], ["Nb", 0.1718, 0.6239, 0.9284], ["O", 0.0897, 0.0963, 0.1125], ["O", 0.4989, 0.0795, 0.354], ["Nb", 0.335, 0.656, 0.679], ["O", 0.9859, 0.1629, 0.5674], ["Nb", 0.626, 0.7865, 0.7903], ["O", 0.4221, 0.2428, 0.456], ["O", 0.6698, 0.9726, 0.0057], ["Nb", 0.5965, 0.205, 0.4033], ["O", 0.5243, 0.12, 0.9309], ["O", 0.3008, 0.658, 0.8324], ["Nb", 0.9018, 0.6689, 0.1018], ["O", 0.4896, 0.5946, 0.2895], ["O", 0.1403, 0.3266, 0.0638], ["O", 0.9425, 0.3515, 0.9342], ["O", 0.3664, 0.4568, 0.4511], ["O", 0.3477, 0.9963, 0.8499], ["O", 0.1794, 0.4625, 0.8836], ["Ti", 0.4826, 0.8269, 0.566], ["O", 0.6412, 0.8371, 0.6215], ["O", 0.7036, 0.4236, 0.0544], ["O", 0.3189, 0.9746, 0.0493], ["Nb", 0.8475, 0.1045, 0.5081], ["Ti", 0.958, 0.5242, 0.3426], ["Nb", 0.1808, 0.0379, 0.9839], ["O", 0.5258, 0.8347, 0.9155], ["O", 0.6531, 0.0955, 0.5103], ["O", 0.4869, 0.5932, 0.0428], ["O", 0.8681, 0.4584, 0.444], ["O", 0.6463, 0.6389, 0.8452], ["O", 0.7999, 0.7897, 0.8026]]}, "run_times": ["r²SCAN and HSE06 on the channel's crystal in our DFT code (8 atoms): 8 s on 16 vCPUs (Intel Xeon).", "melt and quench of the insulator on the channel with PET-MAD, 10 runs (265 atoms): 672 to 1,537 s each on 16 vCPUs (AMD EPYC, Intel Xeon).", "r²SCAN relaxation of the stack in our DFT code, 10 runs (361 atoms): 306 to 765 s each on 16 vCPUs (Intel Xeon).", "melt, quench and vibrations of the glass with PET-MAD, on its energy's gradient, 6 runs (102 atoms): 1,622 to 1,742 s each on 4 vCPUs (Intel Xeon).", "r²SCAN relaxation of the glass in our DFT code, 6 runs (102 atoms): 214 to 2,895 s each on 16 vCPUs (AMD EPYC, Intel Xeon).", "levels of the glass in our DFT code, once with HSE06 and twice with dielectric-dependent PBE0, 6 runs (102 atoms): 273 to 605 s each on 16 vCPUs (AMD EPYC, Intel Xeon)."]}